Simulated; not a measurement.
{"formula": "Tl2ZrS3", "space_group": "P2_1/m", "property": "electronic permittivity and Born charges", "method": {"name": "HSE06 perturbation theory, with the ions held, on the structure from r²SCAN+rVV10", "program": "dft", "known_error": "In our tests of HSE06 on 19 crystals without moments, the electronic permittivity was typically 2% from the measured one, and at worst 35% too low."}, "notes": ["Those differ slightly, which adds to the error of any difference between the runs, and can by itself fail a check.", "The indices and the reflectance, at normal incidence, hold well below the gap and above the vibrations, and the polarisability is by Clausius and Mossotti's relation. A single permittivity is a mean over directions, and the single index and the reflectance follow from the mean electronic permittivity. The principal indices are listed lowest first, and the birefringence is their spread.", "Tensors have x along a and y in the plane of a and b, and a Born tensor is that of the atom at its site's listed position, with a row for each direction of the field. An element's sites are numbered in the structure's order.", "The structure's stability wasn't tested in HSE06.", "The values leave out spin–orbit coupling.", "The remaining notes are on the crystal's structure and ground state.", "Without spin–orbit coupling, a narrow gap in r²SCAN+rVV10 of a compound of Sb, Te, Hg or Tl can be too wide as well as too narrow."], "caution": "Some of these results are doubtful; see the notes after them.", "values": {"electronic_permittivity": 8.05, "refractive_index": 2.84, "principal_refractive_indices": [2.794, 2.856, 2.859], "birefringence": 0.065, "reflectance_below_the_gap": 0.229, "electronic_polarisability_Å3_per_formula_unit": 25.4, "electronic_permittivity_tensor": [[8.08, 0, -0.16], [0, 8.16, 0], [-0.16, 0, 7.9]], "born_charges_e": [{"site": "Tl1", "mean": 2.24, "tensor": [[3.49, 0, -0.58], [0, 1.63, 0], [-0.48, 0, 1.59]]}, {"site": "Tl2", "mean": 2.0, "tensor": [[1.7, 0, -0.1], [0, 1.56, 0], [-0.18, 0, 2.75]]}, {"site": "Zr", "mean": 4.89, "tensor": [[3.69, 0, 0.91], [0, 6.54, 0], [0.86, 0, 4.43]]}, {"site": "S1", "mean": -3.03, "tensor": [[-3.65, 0, -0.37], [0, -2.29, 0], [-0.62, 0, -3.16]]}, {"site": "S2", "mean": -3.04, "tensor": [[-2.6, 0, 0.33], [0, -3.96, 0], [0.71, 0, -2.56]]}, {"site": "S3", "mean": -3.06, "tensor": [[-2.63, 0, -0.19], [0, -3.49, 0], [-0.29, 0, -3.06]]}]}, "structure": {"cell": {"a": 7.897, "b": 3.77, "c": 10.273, "beta": 97.35}, "sites": [["Tl", "2e", 0.0628, 0.25, 0.1609], ["Tl", "2e", 0.7508, 0.25, 0.5032], ["Zr", "2e", 0.4118, 0.25, 0.8353], ["S", "2e", 0.1358, 0.25, 0.6916], ["S", "2e", 0.456, 0.25, 0.2873], ["S", "2e", 0.6896, 0.25, 0.0154]], "relaxed_in": "r²SCAN+rVV10", "starting_structure": "a measured one from the Crystallography Open Database"}, "ground_state": {"method": "r²SCAN+rVV10", "program": "dft", "energy_above_hull_meV_per_atom": 0, "magnetic_order": "none"}, "notes_on_the_results": {"notes": ["The field's k-mesh was a little too coarse. So HSE06's response is corrected by two thirds of the change that r²SCAN shows from that mesh to a converged one, since HSE06's electronic permittivity changed by about that share in our tests. Uncorrected, the mean electronic permittivity is 7.83.", "Where the gap without exact exchange is narrow or closed, as it is here, HSE06's electronic permittivity can be far off."]}, "run_times": {"this_property": ["HSE06 single point (12 atoms, 30 k-points): 9 s on 16 vCPUs (Intel Xeon).", "HSE06 DFPT permittivity and Born charges with their ground state (12 atoms, 30 k-points): 7.3 min on 32 vCPUs (Intel Xeon).", "r²SCAN DFPT permittivity and Born charges with their ground state (12 atoms, 30 k-points): 68 s on 16 vCPUs (Intel Xeon).", "r²SCAN DFPT permittivity and Born charges with their ground state (12 atoms, 72 k-points, further k-points of its own for the field's response): 56 s on 16 vCPUs (AMD EPYC).", "Together these used 4.5 vCPU-hours."]}}